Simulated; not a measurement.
{"formula": "W2Rh3Ir3", "space_group": "Amm2", "property": "plasma frequency and Fermi velocity", "method": {"name": "r²SCAN", "program": "The DFT code and BoltzTraP2 26.3.1", "known_error": "In our tests on 28 metals, its plasma frequencies missed the measured ones by 13% in the median and were mostly too high, most of all in the magnets Fe and FeSn, at 1.7 and 2.6 times the measured."}, "notes": ["BoltzTraP2 interpolated the bands from 812 irreducible k-points. The sums over the Fermi surface are at 300 K, without spin–orbit coupling. The plasma frequency is Drude's, unscreened. All electrons are taken to have one mean free path λ, which isn't calculated. Correlations that make electrons heavier are left out."], "structure": {"cell": {"a": 4.371, "b": 5.487, "c": 9.501}, "sites": [["W", "2a", 0, 0, 0], ["W", "2b", 0.5, 0, 0.333], ["Rh", "2a", 0, 0, 0.4981], ["Rh", "4e", 0.5, 0.2493, 0.0816], ["Ir", "2b", 0.5, 0, 0.8312], ["Ir", "4d", 0, 0.2489, 0.7484]], "relaxed_in": "r²SCAN", "starting_structure": "a calculated one from the Open Quantum Materials Database"}, "values": {"plasma_frequency_eV": 4.34, "rms_fermi_velocity_1e5_m_per_s": 3.99, "resistivity_times_mean_free_path_1e-16_ohm_m2": 11.4, "lowest_plasma_frequency_eV": 4.26, "highest_plasma_frequency_eV": 4.39, "resistivity_times_mean_free_path_along_best_axis_1e-16_ohm_m2": 11.1, "resistivity_times_mean_free_path_along_worst_axis_1e-16_ohm_m2": 11.7}, "ground_state": {"method": "r²SCAN", "program": "dft", "energy_above_hull_meV_per_atom": 0, "magnetic_order": "none"}, "notes_on_the_results": {"notes": ["The plasma frequency is 4.39 eV along b, 4.36 along c and 4.26 along a, with a root mean square of 4.34. On their own k-mesh, these sums have 0.64 states per eV and atom at the Fermi level.", "The resistivity times λ is 11.1 × 10⁻¹⁶ Ω m² along a, 11.4 along b and 11.7 along c, with a harmonic mean of 11.4."]}, "run_times": {"this_property": ["r²SCAN single point with band energies (8 atoms, 441 k-points, bands at 124 k-points): 21 s on 4 vCPUs (AMD EPYC).", "r²SCAN single point with band energies, 4 runs (8 atoms, 441 k-points): from 14 s (bands at 301 k-points) to 22 s (bands at 812 k-points) on 16 vCPUs (AMD EPYC), summing to 72 s.", "BoltzTraP2, band interpolation and Boltzmann transport, 3 runs (8 atoms, 8 bands): from 8 s (301 irreducible k-points) to 10 s (812 irreducible k-points) on 4 vCPUs (AMD EPYC), summing to 27 s.", "Together these used 22 vCPU-minutes."]}}